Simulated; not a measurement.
{"material": "Zr₅Si₃ on 3C-SiC(110)", "family": "contacts to silicon carbide", "design": {"semiconductor": "3C-SiC", "face": "(110)", "contact": "Zr5Si3"}, "name": "Zr₅Si₃ on 3C-SiC(110)", "semiconductor": "3C-SiC", "semiconductor_face": "(110)", "contact": "Zr5Si3", "contact_structure": "Mn₅Si₃ type", "contact_space_group": "P6_3/mcm", "spin": "none, so any magnetic order is left out", "terminating_element": null, "segregated_element": null, "method": "Periodic cells of alternating semiconductor and contact, each with two interfaces and its own orientation of the contact, which takes the strain. The learned potential PET-MAD chose each cell's endings and arrangement. Our DFT code then relaxed all but the semiconductor's middle in r²SCAN (PAW, 480 eV). A barrier joins r²SCAN's Fermi level to the bulk's HSE06 band edges through the electrostatic potential in that middle, with spin–orbit coupling in the valence edge. It and the interface energy are means of the cell's two interfaces. The interface energy is against the bulk semiconductor and the strained contact, whose strain energy is the learned potential's, at the chemical potentials given, which are in the middle of any range that is left free, and against the pure element for any added atoms. That with no reservoir has each cell at the potentials that favour it least, of those that the two crystals allow. A relaxation has settled once its forces are under 0.12 eV/Å and the next step promises under 0.03 eV, or once they are under 0.35 eV/Å and two steps have gained under 0.03 eV.", "check_against_measurements": {"summary": "This method failed its comparison with measurements on such contacts. Against 8 published barriers of cleanly laid or reacted contacts on bare 6H-SiC, it was 0.39 eV off (root mean square), and 0.18 eV too high on average. Seven more, on oxygen-covered 3C-SiC, were 0.71 eV too low. Over all 15, the difference between two contacts was 0.51 eV off, which is worse than the 0.41 eV of predicting none, and had the right sign in only 12 of 23 pairs that differ by 0.2 eV or more. Most compounds, and interface energies, are unchecked. The calculated gaps are 0.11 to 0.14 eV under the measured ones in Hara's thesis (Kyoto University). So these values are this method's, and aren't known to be a real contact's.", "properties": {}}, "notes": ["with one cell, the barrier is that of the arrangement found, and another search could give a different one", "every interface is clean and at 0 K; the search lets the outer 3 to 4 Å of each crystal mix, which for a reactive metal can take up most or all of the contact, as that may be only 11 Å thick", "the search is short and can miss the lowest arrangement, and the barriers have no image lowering or band bending", "the k-mesh is shifted to leave out the zone's centre, so states at a band's very edge aren't sampled; a negative barrier means that the Fermi level lies in the band, and its size is rough", "VASP supplied the band edges' small steps from the k-mesh to the true extrema, and the spin–orbit shift"], "electron_barrier_eV": 0.84, "hole_barrier_eV": 1.39, "hse06_band_gap_eV": 2.22, "interface_energy_J_per_m2": 2.08, "interface_energy_with_no_reservoir_J_per_m2": 2.13, "values_are": "means over the cells", "cells_without_a_result": 0, "barrier_standard_error_eV": 0.27, "barrier_standard_error_is": "from the 0.27 eV by which such a contact's cells usually scatter", "chemical_potentials_against_the_elements_eV": {"Si": -0.36, "C": -0.36, "Zr": -1.19}, "cells": [{"contact_face": "(10-10)", "contact_strains_percent": [-4.3, -5.7], "area_angstrom2": 40.2, "formula": "C42Si58Zr28", "electron_barrier_eV": 0.84, "hole_barrier_eV": 1.39, "interface_energy_J_per_m2": 2.08, "rough_electron_barriers_at_the_semiconductors_upper_and_lower_faces_from_the_field_in_its_middle_eV": [0.78, 0.89], "k_mesh": [6, 4, 1], "largest_force_eV_per_angstrom": 0.09, "relaxation_settled": true, "thickest_mixed_layer_angstrom": 0.0, "contact_atoms": 44, "contact_atoms_over_3.6_angstrom_from_the_semiconductors": 32, "structure_from_the_learned_potential": {"lattice_angstrom": [[3.079, 4.354, 0.0], [-6.157, 4.354, 0.0], [-0.027, -2.245, 41.549]], "species": ["Zr", "Zr", "Si", "Si", "Si", "Si", "Zr", "Zr", "Zr", "Zr", "C", "C", "C", "Si", "Si", "Si", "Si", "Si", "Si", "C", "C", "C", "C", "C", "C", "Si", "Si", "Si", "Si", "C", "Si", "C", "Si", "C", "Si", "C", "Si", "C", "Si", "C", "Si", "C", "Si", "C", "Si", "C", "Si", "C", "Si", "C", "Si", "C", "Si", "C", "Si", "C", "Si", "C", "Si", "C", "Si", "C", "Si", "C", "Si", "C", "Si", "C", "Si", "C", "Si", "C", "Si", "C", "Si", "C", "Si", "Si", "Si", "C", "C", "C", "C", "C", "C", "Si", "Si", "Si", "Si", "Si", "C", "C", "Si", "C", "Zr", "Zr", "Zr", "Zr", "Si", "Si", "Si", "Si", "Zr", "Zr", "Zr", "Zr", "Zr", "Zr", "Si", "Si", "Zr", "Zr", "Zr", "Zr", "Si", "Si", "Si", "Si", "Zr", "Zr", "Zr", "Zr", "Zr", "Zr", "Si", "Si", "Zr", "Zr"], "cartesian_positions_angstrom": [[0.041, 4.216, -14.974], [-1.506, 2.044, -14.962], [2.731, 3.933, -14.425], [-2.613, 4.519, -14.334], [0.504, 2.281, -13.053], [-0.452, 6.173, -13.051], [-4.586, 4.259, -12.272], [1.536, 4.736, -12.12], [-3.012, 6.387, -11.97], [-1.509, 3.611, -11.943], [-4.561, 5.422, -10.059], [-1.515, 1.209, -10.04], [-1.629, 5.396, -10.03], [0.033, 0.071, -9.957], [-0.005, 4.505, -9.911], [-3.113, 4.323, -9.861], [1.548, 2.183, -8.556], [-1.572, 6.486, -8.515], [-1.52, 2.202, -8.483], [-3.079, 7.621, -8.476], [0.022, 3.289, -8.466], [-3.104, 3.193, -8.402], [-4.618, 5.453, -6.964], [-1.526, 1.098, -6.937], [-1.552, 5.426, -6.935], [0.005, 0.004, -6.931], [0.009, 4.364, -6.92], [-3.093, 4.342, -6.911], [-1.542, 6.525, -5.395], [-3.084, 3.26, -5.376], [-4.617, 6.53, -5.404], [-3.077, 7.62, -5.392], [-1.536, 2.18, -5.39], [0.004, 3.269, -5.386], [-3.079, 4.354, -3.848], [-1.539, 5.442, -3.848], [-6.157, 4.354, -3.848], [-4.618, 5.442, -3.848], [0.0, 4.354, -3.848], [-1.539, 1.088, -3.848], [-1.539, 6.531, -2.309], [-3.079, 3.265, -2.309], [-4.618, 6.531, -2.309], [-3.079, 7.619, -2.309], [-1.539, 2.177, -2.309], [0.0, 3.265, -2.309], [-3.079, 4.354, -0.77], [-1.539, 5.442, -0.77], [-6.157, 4.354, -0.77], [-4.618, 5.442, -0.77], [0.0, 4.354, -0.77], [-1.539, 1.088, -0.77], [-1.539, 6.531, 0.77], [-3.079, 3.265, 0.77], [-4.618, 6.531, 0.77], [-3.079, 7.619, 0.77], [-1.539, 2.177, 0.77], [0.0, 3.265, 0.77], [-3.079, 4.354, 2.309], [-1.539, 5.442, 2.309], [-6.157, 4.354, 2.309], [-4.618, 5.442, 2.309], [0.0, 4.354, 2.309], [-1.539, 1.088, 2.309], [-1.539, 6.531, 3.848], [-3.079, 3.265, 3.848], [-4.618, 6.531, 3.848], [-3.079, 7.619, 3.848], [-1.539, 2.177, 3.848], [0.0, 3.265, 3.848], [-3.078, 4.354, 5.384], [-1.538, 5.437, 5.378], [-6.157, 4.352, 5.395], [-4.618, 5.442, 5.388], [0.001, 4.349, 5.402], [-1.539, 1.087, 5.395], [-1.535, 6.535, 6.899], [1.54, 2.177, 6.928], [-1.544, 2.174, 6.936], [-3.079, 3.266, 6.923], [-3.079, 7.619, 6.939], [0.001, 3.259, 6.96], [-1.524, 5.402, 8.41], [-4.626, 5.427, 8.455], [-1.547, 1.08, 8.481], [-3.084, 4.345, 8.472], [-0.01, -0.008, 8.51], [0.016, 4.316, 8.536], [-1.534, 6.565, 9.841], [-4.595, 6.487, 10.012], [-3.07, 3.318, 10.016], [-3.09, 7.615, 10.023], [-1.574, 2.167, 10.039], [-0.003, 3.277, 10.133], [-1.543, 4.535, 11.779], [-4.597, 3.697, 11.887], [1.608, 4.155, 11.972], [0.034, 1.999, 12.31], [-2.661, 2.1, 12.879], [-3.431, 6.129, 12.88], [-0.355, 3.934, 14.24], [-5.757, 4.377, 14.279], [-3.052, 4.142, 14.782], [-1.512, 6.322, 14.832], [-1.525, 1.443, 15.315], [1.569, 2.498, 15.308], [-5.48, 4.213, 17.12], [-0.634, 4.074, 17.113], [-2.949, 5.678, 17.132], [-3.166, 2.612, 17.136], [-1.546, 1.447, 18.971], [1.589, 2.487, 18.971], [-1.517, 6.322, 19.47], [-3.055, 4.145, 19.478], [-0.389, 3.894, 19.925], [-5.724, 4.394, 19.929], [-2.643, 2.22, 21.475], [-3.469, 6.07, 21.473], [0.024, 1.969, 21.926], [1.562, 4.147, 21.926], [-4.626, 3.619, 22.43], [-1.486, 4.667, 22.428], [-2.397, 2.051, 24.293], [-3.714, 6.24, 24.279], [0.143, 3.522, 24.263], [-0.097, 0.415, 24.27], [-4.607, 3.608, 26.092], [-1.498, 4.694, 26.068]]}, "structure_relaxed_in_r2scan": {"lattice_angstrom": [[3.079, 4.354, 0.0], [-6.157, 4.354, 0.0], [-0.028, -2.225, 41.526]], "species": ["Zr", "Zr", "Si", "Si", "Si", "Si", "Zr", "Zr", "Zr", "Zr", "C", "C", "C", "Si", "Si", "Si", "Si", "Si", "Si", "C", "C", "C", "C", "C", "C", "Si", "Si", "Si", "Si", "C", "Si", "C", "Si", "C", "Si", "C", "Si", "C", "Si", "C", "Si", "C", "Si", "C", "Si", "C", "Si", "C", "Si", "C", "Si", "C", "Si", "C", "Si", "C", "Si", "C", "Si", "C", "Si", "C", "Si", "C", "Si", "C", "Si", "C", "Si", "C", "Si", "C", "Si", "C", "Si", "C", "Si", "Si", "Si", "C", "C", "C", "C", "C", "C", "Si", "Si", "Si", "Si", "Si", "C", "C", "Si", "C", "Zr", "Zr", "Zr", "Zr", "Si", "Si", "Si", "Si", "Zr", "Zr", "Zr", "Zr", "Zr", "Zr", "Si", "Si", "Zr", "Zr", "Zr", "Zr", "Si", "Si", "Si", "Si", "Zr", "Zr", "Zr", "Zr", "Zr", "Zr", "Si", "Si", "Zr", "Zr"], "cartesian_positions_angstrom": [[0.035, 4.203, -14.962], [-1.505, 2.024, -14.931], [2.727, 3.904, -14.451], [-2.606, 4.51, -14.331], [0.512, 2.286, -13.06], [-0.488, 6.151, -13.084], [-4.607, 4.264, -12.295], [1.524, 4.72, -12.122], [-3.018, 6.374, -11.999], [-1.506, 3.622, -11.919], [-4.559, 5.454, -10.067], [-1.512, 1.213, -10.042], [-1.629, 5.39, -10.052], [0.041, 0.079, -9.958], [0.008, 4.507, -9.904], [-3.129, 4.336, -9.865], [1.551, 2.193, -8.533], [-1.571, 6.486, -8.505], [-1.521, 2.202, -8.473], [-3.072, 7.626, -8.47], [0.02, 3.294, -8.462], [-3.106, 3.197, -8.415], [-4.617, 5.454, -6.957], [-1.525, 1.099, -6.932], [-1.553, 5.423, -6.936], [0.007, 0.006, -6.925], [0.011, 4.366, -6.914], [-3.094, 4.341, -6.911], [-1.544, 6.524, -5.393], [-3.084, 3.258, -5.378], [-4.616, 6.532, -5.399], [-3.076, 7.62, -5.39], [-1.535, 2.18, -5.387], [0.004, 3.269, -5.384], [-3.079, 4.354, -3.848], [-1.539, 5.442, -3.848], [-6.157, 4.354, -3.848], [-4.618, 5.442, -3.848], [0.0, 4.354, -3.848], [-1.539, 1.088, -3.848], [-1.539, 6.531, -2.309], [-3.079, 3.265, -2.309], [-4.618, 6.531, -2.309], [-3.079, 7.619, -2.309], [-1.539, 2.177, -2.309], [0.0, 3.265, -2.309], [-3.079, 4.354, -0.77], [-1.539, 5.442, -0.77], [-6.157, 4.354, -0.77], [-4.618, 5.442, -0.77], [0.0, 4.354, -0.77], [-1.539, 1.088, -0.77], [-1.539, 6.531, 0.77], [-3.079, 3.265, 0.77], [-4.618, 6.531, 0.77], [-3.079, 7.619, 0.77], [-1.539, 2.177, 0.77], [0.0, 3.265, 0.77], [-3.079, 4.354, 2.309], [-1.539, 5.442, 2.309], [-6.157, 4.354, 2.309], [-4.618, 5.442, 2.309], [0.0, 4.354, 2.309], [-1.539, 1.088, 2.309], [-1.539, 6.531, 3.848], [-3.079, 3.265, 3.848], [-4.618, 6.531, 3.848], [-3.079, 7.619, 3.848], [-1.539, 2.177, 3.848], [0.0, 3.265, 3.848], [-3.081, 4.355, 5.383], [-1.54, 5.438, 5.376], [-6.16, 4.352, 5.394], [-4.621, 5.441, 5.389], [0.0, 4.349, 5.401], [-1.541, 1.088, 5.394], [-1.538, 6.536, 6.893], [1.535, 2.172, 6.931], [-1.547, 2.177, 6.935], [-3.083, 3.268, 6.921], [-3.084, 7.615, 6.938], [-0.001, 3.259, 6.961], [-1.529, 5.408, 8.399], [-4.634, 5.422, 8.464], [-1.545, 1.082, 8.475], [-3.085, 4.348, 8.473], [-0.018, -0.012, 8.506], [0.01, 4.332, 8.529], [-1.552, 6.526, 9.868], [-4.608, 6.481, 10.012], [-3.066, 3.324, 10.022], [-3.104, 7.616, 10.037], [-1.568, 2.157, 10.037], [-0.007, 3.312, 10.157], [-1.506, 4.543, 11.785], [-4.592, 3.688, 11.883], [1.616, 4.172, 12.002], [0.026, 2.015, 12.318], [-2.689, 2.066, 12.912], [-3.413, 6.141, 12.878], [-0.312, 3.97, 14.254], [-5.74, 4.373, 14.307], [-3.02, 4.134, 14.743], [-1.512, 6.325, 14.842], [-1.5, 1.457, 15.364], [1.58, 2.495, 15.321], [-5.446, 4.202, 17.121], [-0.649, 4.097, 17.116], [-2.949, 5.679, 17.126], [-3.153, 2.619, 17.134], [-1.546, 1.458, 18.963], [1.602, 2.49, 18.962], [-1.512, 6.325, 19.471], [-3.051, 4.148, 19.472], [-0.384, 3.896, 19.903], [-5.719, 4.401, 19.904], [-2.64, 2.224, 21.485], [-3.464, 6.072, 21.48], [0.028, 1.971, 21.913], [1.568, 4.148, 21.914], [-4.627, 3.628, 22.431], [-1.476, 4.669, 22.419], [-2.364, 2.039, 24.279], [-3.745, 6.263, 24.264], [0.142, 3.534, 24.247], [-0.095, 0.413, 24.255], [-4.615, 3.594, 26.036], [-1.505, 4.704, 26.004]]}}], "notes_on_the_results": {"notes": ["the search could add or remove atoms at the chemical potentials given, as if from a reservoir, and the interface energy includes what that gained; had the two crystals been their only source, with pure elements left over, the same cells would give 2.13 J/m², or less if those elements reacted in turn"]}, "run_times": ["structure search with the learned potential PET-MAD (128 atoms): 385 s on 16 vCPUs (Intel Xeon).", "r²SCAN relaxation in our DFT code (128 atoms): 170 s on 16 vCPUs (Intel Xeon).", "r²SCAN single point in our DFT code (128 atoms): 469 s on 16 vCPUs (Intel Xeon)."]}